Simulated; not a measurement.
{"series": "The ions of ZrMe₄₋ₙClₙ, in the gas", "what_changes": "the number of Me ligands that Cl replaces, n", "about": "These values are gathered from the members' own records, and the series may have further members that aren't given here. A pair of members is compared in the methods that have both. The methods disagree on it if two put it in opposite orders, each by more than any stated margin, and it's otherwise too close to tell if one is within that margin. Signs are counted likewise. A percentage is null where the mean size is within the margin. Agreement between methods doesn't show that they're right.", "quantities": [{"quantity": "the vertical ionisation energy, in eV", "methods_and_checks": ["Single points in PySCF, in a triple-zeta basis with diffuse functions (quadruple zeta for CCSD(T)), on ωB97X-D3(BJ) structures, with a shared spin–orbit shift and, unless the value is vertical, zero-point energy. A member may never have been made. The check that follows covers only the members that are marked as within it. On 24 measured vertical ionisation energies of transition metals' compounds (d⁰ and d¹⁰ halides and oxides, metallocenes and two carbonyls), ωB97M-V is off by a mean of 0.22 eV (2.3%), which passes the limit of 5% that was set beforehand, as do its trends."], "members": [{"member": "ZrMe4", "ωB97M-V": 9.46, "PBE0-D3(BJ)": 9.07, "r²SCAN-D4": 8.83, "B2GP-PLYP-D3(BJ)": 9.28, "CCSD(T)": 9.47}, {"member": "ZrMeCl3", "ωB97M-V": 10.62, "PBE0-D3(BJ)": 10.43, "r²SCAN-D4": 10.25, "B2GP-PLYP-D3(BJ)": 10.48, "CCSD(T)": 10.57}, {"member": "ZrCl4", "note": "It's within the check.", "ωB97M-V": 11.99, "PBE0-D3(BJ)": 11.48, "r²SCAN-D4": 11.17, "B2GP-PLYP-D3(BJ)": 11.8, "CCSD(T)": 12.01}], "agreement": {"margin": 0.05, "all methods": {"on_each_member's_sign": {"agree": 3, "disagree": 0}, "on_each_pair's_order": {"agree": 3, "disagree": 0}}, "PBE0-D3(BJ) against ωB97M-V": {"on_each_member's_sign": {"agree": 3, "disagree": 0}, "on_each_pair's_order": {"agree": 3, "disagree": 0}, "mean_difference": -0.363, "mean_absolute_difference_as_percent_of_the_mean_size": 3.4, "mean_absolute_difference_in_changes_between_members_as_percent_of_their_mean_size": 12.6}, "r²SCAN-D4 against ωB97M-V": {"on_each_member's_sign": {"agree": 3, "disagree": 0}, "on_each_pair's_order": {"agree": 3, "disagree": 0}, "mean_difference": -0.607, "mean_absolute_difference_as_percent_of_the_mean_size": 5.7, "mean_absolute_difference_in_changes_between_members_as_percent_of_their_mean_size": 17.8}, "B2GP-PLYP-D3(BJ) against ωB97M-V": {"on_each_member's_sign": {"agree": 3, "disagree": 0}, "on_each_pair's_order": {"agree": 3, "disagree": 0}, "mean_difference": -0.17, "mean_absolute_difference_as_percent_of_the_mean_size": 1.6, "mean_absolute_difference_in_changes_between_members_as_percent_of_their_mean_size": 2.0}, "CCSD(T) against ωB97M-V": {"on_each_member's_sign": {"agree": 3, "disagree": 0}, "on_each_pair's_order": {"agree": 3, "disagree": 0}, "mean_difference": -0.00667, "mean_absolute_difference_as_percent_of_the_mean_size": 0.2, "mean_absolute_difference_in_changes_between_members_as_percent_of_their_mean_size": 2.8}}}, {"quantity": "the adiabatic ionisation energy, in eV", "methods_and_checks": ["Single points in PySCF, in a triple-zeta basis with diffuse functions (quadruple zeta for CCSD(T)), on ωB97X-D3(BJ) structures, with a shared spin–orbit shift and, unless the value is vertical, zero-point energy. A member may never have been made. Each ion has the lowest form that any start reached. Other isomers weren't searched for, and may lie lower. The check that follows covers only the members that are marked as within it. On 23 measured adiabatic ionisation energies of transition metals' compounds (small oxides, carbonyls, Cp compounds and three monofluorides), ωB97M-V is off by a mean of 0.22 eV (2.9%), which passes the limit of 5% that was set beforehand, as do its trends."], "members": [{"member": "ZrMe4", "ωB97M-V": 8.62, "PBE0-D3(BJ)": 8.46, "r²SCAN-D4": 8.34, "B2GP-PLYP-D3(BJ)": 8.53, "CCSD(T)": 8.63}, {"member": "ZrMeCl3", "ωB97M-V": 9.66, "PBE0-D3(BJ)": 9.52, "r²SCAN-D4": 9.41, "B2GP-PLYP-D3(BJ)": 9.56, "CCSD(T)": 9.64}, {"member": "ZrCl4", "ωB97M-V": 11.3, "PBE0-D3(BJ)": 11.11, "r²SCAN-D4": 11.08, "B2GP-PLYP-D3(BJ)": 11.29, "CCSD(T)": 11.4}], "agreement": {"margin": 0.05, "all methods": {"on_each_member's_sign": {"agree": 3, "disagree": 0}, "on_each_pair's_order": {"agree": 3, "disagree": 0}}, "PBE0-D3(BJ) against ωB97M-V": {"on_each_member's_sign": {"agree": 3, "disagree": 0}, "on_each_pair's_order": {"agree": 3, "disagree": 0}, "mean_difference": -0.163, "mean_absolute_difference_as_percent_of_the_mean_size": 1.7, "mean_absolute_difference_in_changes_between_members_as_percent_of_their_mean_size": 1.9}, "r²SCAN-D4 against ωB97M-V": {"on_each_member's_sign": {"agree": 3, "disagree": 0}, "on_each_pair's_order": {"agree": 3, "disagree": 0}, "mean_difference": -0.25, "mean_absolute_difference_as_percent_of_the_mean_size": 2.5, "mean_absolute_difference_in_changes_between_members_as_percent_of_their_mean_size": 2.2}, "B2GP-PLYP-D3(BJ) against ωB97M-V": {"on_each_member's_sign": {"agree": 3, "disagree": 0}, "on_each_pair's_order": {"agree": 3, "disagree": 0}, "mean_difference": -0.0667, "mean_absolute_difference_as_percent_of_the_mean_size": 0.7, "mean_absolute_difference_in_changes_between_members_as_percent_of_their_mean_size": 3.4}, "CCSD(T) against ωB97M-V": {"on_each_member's_sign": {"agree": 3, "disagree": 0}, "on_each_pair's_order": {"agree": 3, "disagree": 0}, "mean_difference": 0.03, "mean_absolute_difference_as_percent_of_the_mean_size": 0.4, "mean_absolute_difference_in_changes_between_members_as_percent_of_their_mean_size": 4.5}}}, {"quantity": "the adiabatic electron affinity, in eV", "methods_and_checks": ["Single points in PySCF, in a triple-zeta basis with diffuse functions (quadruple zeta for CCSD(T)), on ωB97X-D3(BJ) structures, with a shared spin–orbit shift and, unless the value is vertical, zero-point energy. A member may never have been made. Each ion has the lowest form that any start reached. Other isomers weren't searched for, and may lie lower. The check that follows covers only the members that are marked as within it. On 36 measured adiabatic electron affinities of transition metals' compounds (mostly oxides and carbonyls, with only two halides), ωB97M-V is off by a mean of 0.20 eV (9.8%), which passes the limit of 12% that was set beforehand, as do its trends."], "members": [{"member": "ZrMe4", "ωB97M-V": 0.06, "PBE0-D3(BJ)": 0.01, "r²SCAN-D4": 0.03, "B2GP-PLYP-D3(BJ)": 0.0, "CCSD(T)": 0.11}, {"member": "ZrMeCl3", "ωB97M-V": 1.27, "PBE0-D3(BJ)": 1.18, "r²SCAN-D4": 1.14, "B2GP-PLYP-D3(BJ)": 1.14, "CCSD(T)": 1.19}, {"member": "ZrCl4", "ωB97M-V": 1.69, "PBE0-D3(BJ)": 1.58, "r²SCAN-D4": 1.51, "B2GP-PLYP-D3(BJ)": 1.53, "CCSD(T)": 1.57}], "agreement": {"margin": 0.05, "all methods": {"on_each_member's_sign": {"agree": 2, "disagree": 0, "too_close_to_tell": 1}, "on_each_pair's_order": {"agree": 3, "disagree": 0}}, "PBE0-D3(BJ) against ωB97M-V": {"on_each_member's_sign": {"agree": 2, "disagree": 0, "too_close_to_tell": 1}, "on_each_pair's_order": {"agree": 3, "disagree": 0}, "mean_difference": -0.0833, "mean_absolute_difference_as_percent_of_the_mean_size": 8.3, "mean_absolute_difference_in_changes_between_members_as_percent_of_their_mean_size": 3.7}, "r²SCAN-D4 against ωB97M-V": {"on_each_member's_sign": {"agree": 2, "disagree": 0, "too_close_to_tell": 1}, "on_each_pair's_order": {"agree": 3, "disagree": 0}, "mean_difference": -0.113, "mean_absolute_difference_as_percent_of_the_mean_size": 11.3, "mean_absolute_difference_in_changes_between_members_as_percent_of_their_mean_size": 9.2}, "B2GP-PLYP-D3(BJ) against ωB97M-V": {"on_each_member's_sign": {"agree": 2, "disagree": 0, "too_close_to_tell": 1}, "on_each_pair's_order": {"agree": 3, "disagree": 0}, "mean_difference": -0.117, "mean_absolute_difference_as_percent_of_the_mean_size": 11.6, "mean_absolute_difference_in_changes_between_members_as_percent_of_their_mean_size": 6.1}, "CCSD(T) against ωB97M-V": {"on_each_member's_sign": {"agree": 3, "disagree": 0}, "on_each_pair's_order": {"agree": 3, "disagree": 0}, "mean_difference": -0.05, "mean_absolute_difference_as_percent_of_the_mean_size": 8.3, "mean_absolute_difference_in_changes_between_members_as_percent_of_their_mean_size": 10.4}}}, {"quantity": "the peak of the total cross section for ionisation by electrons, in Å²", "methods_and_checks": ["The binary-encounter-Bethe (BEB) model, on PySCF's Hartree–Fock orbitals with its threshold moved to DFT's ionisation energy, or on G₀W₀'s levels from ωB97X-D3(BJ). Both have core potentials beyond Ne. On 1 measured peak cross section of a transition metal's compound, BEB on Hartree–Fock's levels is off by 0.30 Å² (2.0%), but that is too few to judge."], "members": [{"member": "ZrMe4", "BEB on Hartree–Fock's levels": 17.7, "BEB on G₀W₀'s levels": 19.2}, {"member": "ZrMeCl3", "BEB on Hartree–Fock's levels": 15.5, "BEB on G₀W₀'s levels": 17.6}, {"member": "ZrCl4", "BEB on Hartree–Fock's levels": 15.4, "BEB on G₀W₀'s levels": 17.3}], "agreement": {"BEB on G₀W₀'s levels against BEB on Hartree–Fock's levels": {"on_each_member's_sign": {"agree": 3, "disagree": 0}, "on_each_pair's_order": {"agree": 3, "disagree": 0}, "mean_difference": 1.83, "mean_absolute_difference_as_percent_of_the_mean_size": 11.3, "mean_absolute_difference_in_changes_between_members_as_percent_of_their_mean_size": 26.1}}}, {"quantity": "the mean static electronic polarisability, in Å³", "methods_and_checks": ["ωB97M-V without its VV10 term, in PySCF, with all electrons in x2c-TZVPPall and diffuse functions. The polarisability is the electronic part alone, from the dipole in small static fields. The check that follows covers only the members that are marked as within it. On 16 measured polarisabilities (of hydrides, halides, three metallocenes and OsO4), ωB97M-V is off by a mean of 0.31 Å³ (3.6%), which passes the limit of 6% that was set beforehand, as do its trends."], "members": [{"member": "ZrMe4", "ωB97M-V": 15.1}, {"member": "ZrMeCl3", "ωB97M-V": 14.4}, {"member": "ZrCl4", "ωB97M-V": 14.3}]}]}